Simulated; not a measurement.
{"formula": "TlBiS2", "space_group": "R-3m", "property": "point defect", "of": {"defect": "interstitial H"}, "method": {"name": "HSE06 supercell at one k-point, with the atoms held where r²SCAN+rVV10 left them after a search in PBEsol, and corrected for its size", "program": "VASP 6.6.1, with our DFT code for the band gap and the permittivities, and pydefect 0.10.1 for the correction", "known_error": "Hydrogen's levels were 0.09 eV from measured ones on average in eight semiconductors."}, "notes": ["Charges from +1 to −1 were calculated, in a supercell of 48 atoms whose images lie 11.3 Å apart. There, at one mean-value k-point, away from Γ, VASP relaxed ten defect structures with PBEsol, and then, with r²SCAN+rVV10, the best at each charge that the defect held. A relaxation stops, often at its first step in the second functional, once it is predicted to gain under 4 meV more in the first or 8 meV in the second, and that gain is counted. One that runs out of steps may have up to 50 meV left. The size correction (after Kumagai and Oba) uses a static permittivity of 63 to 101 by axis.", "Only its likeliest places were calculated, so a lower one may have been missed. Only the nearest neighbours are listed, so longer bonds may be left out.", "A shallow level's depth isn't the hybrid's own, since the model takes its mass and permittivity from the study in r²SCAN.", "The remaining notes are on the crystal's structure and ground state.", "The ground state's two gaps alone don't show whether spin–orbit coupling has inverted the bands.", "Without spin–orbit coupling, the gap in r²SCAN+rVV10 of a compound of Pb, Bi or Po can be far wider than the real one, as it is in PbTe and Bi₂Te₃.", "With spin–orbit coupling a gap in r²SCAN+rVV10 is usually too narrow, unless the bands are inverted, so it needn't be nearer the real one than the gap without."], "structure": {"cell": {"a": 4.095, "c": 22.098}, "sites": [["Tl", "3a", 0, 0, 0], ["Bi", "3b", 0, 0, 0.5], ["S", "6c", 0, 0, 0.2376]], "relaxed_in": "r²SCAN+rVV10", "starting_structure": "a measured one from the Crystallography Open Database"}, "values": {"host_band_gap_eV": 0.83, "stable_charges": [1, 0], "transition_levels": [{"charges": "+1/0", "above_valence_band_eV": 0.83, "below_conduction_band_eV": 0.0, "kind": "shallow donor"}]}, "ground_state": {"method": "r²SCAN+rVV10", "program": "our DFT code", "energy_above_hull_meV_per_atom": 0, "magnetic_order": "none"}, "notes_on_the_results": {"notes": ["VASP then ran HSE06 on three of the defect's structures and on the perfect cell, with the atoms held. Those are the states that were stable in r²SCAN or might become so, and the hybrid hasn't tested any other charge. The valence-band top is the perfect cell's highest level, moved by r²SCAN's step from its k-point to the true top, and the gap of 0.8 eV is HSE06's by our DFT code. These values leave out spin–orbit coupling, which narrows the ground state's gap by 0.52 eV.", "As the Fermi level rises through the gap, the defect's charge goes from +1 to 0. (+1/0) is shallow: no deeper state of its electron was found, and a hydrogen-like model with a calculated band mass of 0.2 free-electron masses binds it by under 0.01 eV. No negative state was found to be stable in the gap (though the crossing (+1/−1) lies only 0.09 eV inside the conduction band).", "Counting from the valence-band top, the study from r²SCAN+rVV10's energies, in the same gap, has (+1/−1) at 0.78 eV.", "At a charge of +1, it has 1 S at 1.36 Å."]}, "run_times": {"this_property": ["Our DFT code, r²SCAN single point, 2 runs (4 atoms): 3 s (100 k-points) and 3 s (392 k-points) on 4 vCPUs (AMD EPYC).", "Our DFT code, r²SCAN single point with band energies, 2 runs (4 atoms, 256 k-points): 3 s (bands at 14 k-points) and 5 s (bands at 150 k-points) on 4 vCPUs (AMD EPYC).", "Our DFT code, HSE06 single point with band energies (4 atoms, 196 k-points, bands at 1 k-point): 44 s on 16 vCPUs (Intel Xeon).", "Our DFT code, r²SCAN single point with band energies (4 atoms, 196 k-points, bands at 4 k-points): 7 s on 4 vCPUs (Intel Xeon).", "Our DFT code, r²SCAN DFPT Γ-point phonons, permittivity and Born charges with their ground state (4 atoms, 392 k-points, further k-points of its own for the field's response): 30 s on 16 vCPUs (Intel Xeon).", "Our DFT code, r²SCAN DFPT Γ-point phonons with their ground state (4 atoms, 1,728 k-points): 38 s on 16 vCPUs (Intel Xeon).", "pydefect, finite-size charge corrections, 12 runs: 2 to 3 s each on 4 vCPUs, summing to 30 s.", "Its runs, timed or not, include those on the perfect crystal, and the semilocal search for the defect's structures."]}}